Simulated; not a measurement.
{"formula": "Li4Fe3GaO8", "space_group": "R-3m", "property": "altermagnetism and spin splitting", "method": {"name": "r²SCAN+U (U = 2.5 eV on Fe)", "program": "dft", "known_error": "Its classing of a given order agreed with a second analysis for all 137 antiferromagnets in our tests, so it is as sure as the calculated order and structure."}, "notes": ["These values belong to the calculated collinear order, which may well not be the real one, and another order would have others.", "The remaining notes are on the crystal's structure and ground state.", "In our tests on oxides, the gap in r²SCAN with a U missed measured ones by 0.5 eV on average, and was about as often too wide as too narrow.", "r²SCAN+U can choose the wrong magnetic order, or give one to a crystal that really has none."], "structure": {"cell": {"a": 5.891, "c": 14.477}, "sites": [["Li", "3a", 0, 0, 0], ["Li", "9e", 0.5, 0, 0], ["Fe", "9d", 0.5, 0, 0.5], ["Ga", "3b", 0, 0, 0.5], ["O", "6c", 0, 0, 0.2437], ["O", "18h", 0.1643, 0.8357, 0.576]], "relaxed_in": "r²SCAN+U (U = 2.5 eV on Fe)", "starting_structure": "a calculated one, made by putting other elements into a structure from the Materials Project or the Crystallography Open Database and relaxing it with the learned potential PET-OMat"}, "values": {"is_altermagnet": false, "largest_spin_moment_within_a_sphere_μB": 4.0}, "ground_state": {"method": "r²SCAN+U", "program": "dft", "energy_above_hull_meV_per_atom": 35, "magnetic_order": "antiferromagnetic"}, "notes_on_the_results": {"notes": ["In the calculated order, spins are parallel out to 2.95 Å, and opposed in half of the Fe–Fe pairs at 5.11 Å and in half at 5.90 Å. The real crystal's pattern can be another.", "It isn't an altermagnet, since a translation takes one spin's atoms to the other's, which makes the two spins' bands the same at every k-point. None of the orders that were searched is one."]}}